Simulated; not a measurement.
{"formula": "Cs2GaCrF6", "space_group": "Fm-3m", "property": "effective masses", "method": {"name": "r²SCAN+U without spin–orbit coupling or phonons, as the bare bands' conductivity masses, averaged over each edge's carriers at 300 K", "program": "The DFT code and BoltzTraP2 26.3.1"}, "notes": ["The distance to the next band is the least at one k-point, among the states within 0.1 eV of the edge.", "The masses are averaged over magnetic domains.", "The moments are held in their order, which a real crystal may have lost at 300 K. Another order, even of nearly the same energy, can halve or double a heavy mass.", "Values are capped at 50 mₑ. A heavier mass is only rough, and the interpolation's noise can make it far too light.", "These masses can depend strongly on the U, and with the same U two codes differed by a quarter in one of our tests. Real carriers in such a crystal may hop as small polarons, which are left out.", "The remaining notes are on the crystal's structure and ground state.", "In our tests on five chlorides and bromides, the gap in r²SCAN with a U was up to 1.5 eV too narrow. We have tested no fluoride, whose gap may be several eV too narrow.", "r²SCAN+U can choose the wrong magnetic order, or give one to a crystal that really has none."], "caution": "Some of these results are doubtful; see the notes after them.", "values": {"electron_mass_mₑ": 9.9, "electron_density_of_states_mass_mₑ": 20, "effective_density_of_conduction_states_at_300_K_per_cm3": 2.2e+21, "distance_to_the_next_conduction_band_of_its_spin_eV": 0.0, "hole_mass_mₑ": "over 50", "hole_density_of_states_mass_mₑ": 47, "effective_density_of_valence_states_at_300_K_per_cm3": 8.2e+21, "distance_to_the_next_valence_band_of_its_spin_eV": 0.0}, "structure": {"cell": {"a": 8.948}, "sites": [["Cs", "8c", 0.25, 0.25, 0.25], ["Ga", "4a", 0, 0, 0], ["Cr", "4b", 0.5, 0.5, 0.5], ["F", "24e", 0.2845, 0, 0]], "relaxed_in": "r²SCAN+U (U = 1 eV on Cr)", "starting_structure": "a calculated one from the Alexandria database"}, "ground_state": {"method": "r²SCAN+U", "program": "dft", "energy_above_hull_meV_per_atom": 77, "magnetic_order": "antiferromagnetic"}, "notes_on_the_results": {"notes": ["Two bands of one spin meet at the conduction bottom, to within 5 meV.", "Holes: 120 mₑ in all directions. Their density-of-states mass, with all bands and valleys, is 47.3 mₑ. At the edge's own wavevector, the next band of its spin lies 0.02 eV lower. Among the states within 0.1 eV of the edge, that vertical distance falls to zero.", "The magnetic cell is twice as large as the crystal's primitive cell. That folds the bands, so the next band can be the same one, brought from another wavevector."], "on_the_method": {"known_error": "We have no test on magnets or on bands as narrow as its electrons' and holes', whose masses depend strongly on the functional and the U, and whose real carriers often hop as small polarons."}}, "run_times": {"this_property": ["r²SCAN+U single point with band energies, 6 runs (20 atoms, 108 k-points, spin-polarised): from 10 s (bands at 2 k-points) to 88 s (bands at 320 k-points) on 16 vCPUs (Intel Xeon), summing to 4.2 min.", "BoltzTraP2, band interpolation and Boltzmann transport (20 atoms, 14 bands, 218 irreducible k-points): 4 s on 4 vCPUs (AMD EPYC).", "Together these used 68 vCPU-minutes."]}}